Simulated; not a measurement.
{"formula": "CoRh6Pt", "space_group": "C2/m", "property": "magnetic moments under pressure", "method": {"name": "r²SCAN, from cells of slightly less and more volume with the shape and atoms relaxed, at 0 K", "program": "dft", "known_error": "In our tests of r²SCAN on three strongly magnetic metals, the net moment's fall with pressure was within 12% of the measured one in two of them, but three times too small in YFe₂, and in 29 crystals whose d ln m/d ln V was 1 or more, another meta-GGA found no magnetic order in half, and typically differed by a factor of two in the rest."}, "notes": ["The values leave out spin–orbit coupling.", "The remaining notes are on the crystal's structure and ground state.", "r²SCAN puts the magnetic metals Cr, Fe and Co too low in energy beside many of their compounds, so one that has been made can seem unstable, most of all where that element is among its competing phases.", "r²SCAN can give a metal moments that are too large, or that the real one lacks, and can choose the wrong order."], "values": {"log_moment_slope_with_log_volume": 2.0, "hydrostatic_bulk_modulus_GPa": 259}, "structure": {"cell": {"a": 8.483, "b": 3.802, "c": 7.575, "beta": 116.47}, "sites": [["Co", "2a", 0, 0, 0], ["Rh", "4i", 0.2457, 0, 0.3668], ["Rh", "4i", 0.2514, 0, 0.8807], ["Rh", "4i", 0.4983, 0, 0.757], ["Pt", "2c", 0, 0, 0.5]], "relaxed_in": "r²SCAN", "starting_structure": "a calculated one from the Alexandria database"}, "ground_state": {"method": "r²SCAN", "program": "dft", "energy_above_hull_meV_per_atom": 35, "magnetic_order": "antiferromagnetic"}, "notes_on_the_results": {"notes": ["With 2% less and more volume (steps of 0.02 in ln V), and the shape and atoms relaxed, in the same magnetic order, the pressure changes by +5.47 and −4.90 GPa, which is a bulk modulus of 259 GPa. Each 1% of volume changes a by 0.34%, b by 0.36% and c by 0.28%, and the angles too.", "The integral of the spin density's size, which is 0.54 μB per atom, changes by −4.00% when squeezed and by +3.98% when stretched, so d ln m/d ln V is 2.00."]}, "run_times": {"this_property": ["r²SCAN relaxation in a fixed cell, 7 runs (16 atoms, 432 k-points, spin-polarised): from 68 s (1 step) to 3.3 min (3 steps) on 16 vCPUs (Intel Xeon), summing to 16 min."]}}